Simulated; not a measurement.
{"film": "amorphous In–Zn oxide (In:Zn = 1:2)", "defect": "an oxygen vacancy", "series": "Oxygen vacancies in amorphous In–Zn oxide (In:Zn = 1:2), from site to site", "method": "Plane-wave PAW DFT in our DFT code, at the one k-point (¼, ¼, ¼) and at the film's own fixed lattice. r²SCAN found the structures, with the middle of a smooth cutoff at 330 eV in the searches and then at 540 eV. HSE06, DD-PBE0 and HISS are single points at those structures, at 510 eV. DD-PBE0 has 1/ε∞ = 0.249 of exact exchange, by the film's calculated ε∞, and HISS is a double range-separated hybrid. An even number of electrons was relaxed without spin, and then tested for a lower magnetic state in r²SCAN, but in the hybrids only at saddles with a narrow gap. \"HSE06, relaxed\" is no single point, but has each structure converged again in HSE06. At each charge DFT relaxed starting structures about the site, and for a full shell that stayed there a learned potential proposed more. The lowest form at the site was taken, which needn't be the lowest in the cell. Where hops were searched, it then settled, step by step, into any lower minimum that it reaches with its electrons kept, either over less than 0.2 eV or, if that minimum is no hop away, by a way no higher than its lowest hop. Values are for the settled form unless they say otherwise. A vacancy lies at that O site of the perfect film which is left over when all O are matched to those by the least movement, so it can move while trapped electrons stay on some of the same metals. An ionised one often settles at another site, and its main level then includes that move. Annealing, which wasn't done, would let an ionised one find lower sites and the glass close up further about it, and so raise its levels. A formation energy has the Fermi level at the conduction edge, counts O from ½O₂ and H from ½H₂ at rest, and has Kumagai and Oba's correction for a charge's images. A level (q/q′) is the Fermi level at which those charges tie. Levels are counted from the same method's conduction edge in the perfect cell, with its atoms at rest, so a negative one is in the gap and a positive one in the band. That edge is at Γ, from a 2×2×2 mesh. Electrons that spread over more than a quarter of the atoms are the band's, and give no value. Atoms' shares and charges, lengths and harmonic wavenumbers are r²SCAN's. A free energy adds the ideal gas and three modes for each atom that comes or goes, and no other change in the film's vibrations or edges. To see whether the glass itself had relaxed, each full shell's form was undone, with any missing O put back in the best of up to 25 holes. A form one hop away wasn't, and may include such a gain. It's the end of one of the lowest few hops, and others may end lower. In, Ga and Zn count as bonded to O within 2.65, 2.35 and 2.5 Å, and to H within 2.45, 2.2 and 2.25. A bond to O is broken or made if it passes that by 0.15 Å on both sides. Coordinates are in Å from the O, the vacant site, the H or the middle of two H.", "film's_making": "The film is modelled by 7 cubic, periodic and stoichiometric cells of 156 atoms, with no surface and no hydrogen of their own. A learned potential cooled each from a melt, at 10 K/ps from 1,900 to 700 K, at no pressure. 1 more of this film's cells was dropped for beginning to crystallise. r²SCAN relaxed the cells to zero pressure, though a cube keeps a shear stress of about 1 GPa, and aged them: it put a vacancy (neutral, and +2) or a proton at each O, or a hydride beside each metal atom, relaxed, undid that and relaxed again, and kept any form that was over 0.04 eV lower with no O–O or metal–metal bond. A wider search can still find lower ones. A sputtered or ALD film isn't made so, and its structure may differ.", "known_errors": "At 34 sites r²SCAN's search was repeated with twice the effort and another seed. Of their 60 forms, 49 kept their energy within 0.05 eV. Seven came out lower, by up to 0.4 eV (about 30% of r²SCAN's gap), and four higher, by up to 0.75. Forms in five compositions were relaxed again in cells eight times as large, in r²SCAN at the lower cutoff and with no new search. Some bare vacancies then gave their electrons to the band, and fell by 0.4 to 1.5 eV (30% of r²SCAN's gap or more), so the small cell can hold forms that a film wouldn't. They were all three neutral ones whose filled level lay within 0.3 eV of the conduction edge, three of 13 from there to 0.7, and seven of nine at +1 within 0.6, but none of 13 deeper forms. With electrons kept at the defect, 39 levels moved by 0.05 eV (root mean square; 4% of that gap), and 81 formation energies by 0.06, but 20 others, in which more than five atoms move over 0.5 Å, by 0.18 (15%). At the same structures, 16 r²SCAN levels differed in VASP by 0.04 eV, and 40 formation energies by 0.07 (root mean squares; 3 and 5% of the gap). From each method's conduction edge, 29 levels lay on average 0.57 eV higher in r²SCAN than in the RPA with G₀W₀'s edge, and 0.40 higher in HSE06 (19 and 14% of G₀W₀'s gap). DD-PBE0's and HISS's differed from the RPA's by 2 and 5% of it (root mean squares), though their gaps are 17% wider. Where the ionised vacancy barely stays at its site, how far it settles depends on the search. ", "lab_check": "We found no measured thermodynamic level or formation energy of this defect in an amorphous film, so those and their trends with composition are unchecked. In crystalline ZnO, each method makes the vacancy deep, with no stable +1 charge, as is observed. Its filled level's depth there was 32% (1.0 eV) less than its absorption peak's energy in HSE06, which misses our bar of 0.8 eV, and 9 to 11% less in DD-PBE0 and HISS. With no bar set, 53 neutral vacancies' filled levels in amorphous InGaZnO₄ were compared with the mean optical depths of states in two sorts of transistor, which were put down to vacancies only by comparison with DFT. On average HSE06's were 17 and 31% too shallow, DD-PBE0's 36 and 13% too deep, and HISS's within 15%. HSE06's gap of amorphous InGaZnO₄ is 21% under measured ones, and DD-PBE0's and HISS's are 8 to 9% over.", "cell": {"atoms": "In24 Zn48 O84", "side_Å": 12.46, "film's_density_g/cm³": 6.17}, "site": "cell 1, site 154 (In2Zn2), an O that was chosen at random, apart from its cell's others", "that_O_in_the_perfect_film": {"its_metals_(and_how_many_O_each_has)": "Zn at 2.02 Å (4 O), Zn at 2.04 Å (4 O), In at 2.09 Å (5 O), In at 2.16 Å (6 O)", "Bader_charge_e": -1.29, "electron's_potential_energy_over_the_mean_at_O_eV": -0.03, "atoms_within_3.5_Å_xyz": "O 0.00 0.00 0.00; Zn 1.59 -1.10 -0.57; Zn -0.84 -1.72 0.69; In -1.02 1.06 -1.48; In 1.25 1.25 1.24; O 1.02 -2.28 0.89; O -2.69 1.00 -0.16; O 2.94 -0.08 0.38; O 0.65 0.24 3.03; O 1.65 2.57 -0.65; O 0.53 0.92 -2.95; O -0.14 2.85 1.43; O -1.80 -0.54 -2.73; O 1.72 -1.56 -2.42; O -2.58 -2.20 0.10; O -1.18 -1.84 2.71"}, "cell's_gap_eV": {"r²SCAN": 0.96, "HSE06": 2.05, "DD-PBE0": 2.73, "HISS": 2.94, "HSE06, relaxed": 2.13}, "calculated_static_permittivity_in_the_correction": 14.1, "charges": [{"charge": "+2", "starting_structures": "29, of which 1 went to another place or bonding", "has_settled_at_another_O_site": {"its_metals_(and_how_many_O_each_has)": "Zn at 2.05 Å (4 O), In at 2.19 Å (5 O), In at 2.22 Å (6 O), In at 2.30 Å (5 O), Zn at 2.33 Å (5 O)", "Bader_charge_e": -1.3, "electron's_potential_energy_over_the_mean_at_O_eV": 0.23}, "from_the_chosen_site_Å": 5.52, "film's_change": {"furthest_move": "O by 2.96 Å", "move_over_0.5_Å": "2 O and 1 Zn", "bonds_broken": "4 In–O and 2 Zn–O", "bonds_made": "2 In–O and 2 Zn–O"}, "atoms_within_3.5_Å_xyz": "O -1.85 -0.19 1.02; Zn -0.43 0.75 -2.01; O -0.43 -1.32 -1.86; In 1.74 1.44 0.67; In -0.26 -0.76 2.26; Zn -2.07 -1.00 -0.72; O 1.31 1.51 -1.39; In 1.58 -1.67 -1.26; O 2.72 -0.28 -0.14; O 1.34 -1.86 1.54; O 0.99 0.93 2.64; O -1.29 2.41 -1.26; O 0.42 3.19 0.91; Zn -1.71 2.82 0.68", "formation_energy_eV": {"r²SCAN": 1.91, "HSE06": 1.98, "DD-PBE0": 2.6, "HISS": 3.01, "HSE06, relaxed": 2.02}, "of_which_the_images'_correction_in_r²SCAN_eV": 0.39, "formation_energy_at_the_chosen_site,_before_it_settles_eV": {"r²SCAN": 2.53, "HSE06": 2.57, "DD-PBE0": 3.18, "HISS": 3.58, "HSE06, relaxed": 2.66}}, {"charge": "+1", "starting_structures": "3, of which 1 gave electrons to the conduction band", "trapped_electrons": {"of_the_highest_filled_level": "In with 4 O has 14% (and gains 0.28 e), In with 5 O has 10% (and gains 0.22 e), Zn with 3 O has 8% (and gains 0.11 e)", "closest_of_those_metals": "In–Zn at 3.09 Å, against 2.99 in the perfect film"}, "film's_change": {"furthest_move": "Zn by 0.92 Å", "move_over_0.5_Å": "2 Zn", "bonds_broken": "1 Zn–O", "bonds_made": "2 Zn–O"}, "trapped_electrons'_Kohn–Sham_level_eV": {"r²SCAN": -0.1, "HSE06": -0.51, "DD-PBE0": -1.13, "HISS": -0.94, "HSE06, relaxed": -0.65}, "formation_energy_eV": {"r²SCAN": 3.31, "HSE06": 3.33, "DD-PBE0": 3.66, "HISS": 4.14, "HSE06, relaxed": 3.35}, "of_which_the_images'_correction_in_r²SCAN_eV": 0.12}, {"charge": "0", "starting_structures": "30, of which 9 gave electrons to the conduction band", "trapped_electrons": {"of_the_highest_filled_level": "In with 4 O has 15% (and gains 0.51 e), Zn with 3 O has 12% (and gains 0.31 e), In with 5 O has 8% (and gains 0.32 e)", "closest_of_those_metals": "Zn–In at 2.76 Å, against 2.99 in the perfect film"}, "film's_change": {"furthest_move": "Zn by 0.89 Å", "move_over_0.5_Å": "2 Zn", "bonds_broken": "1 Zn–O", "bonds_made": "2 Zn–O"}, "atoms_within_3.5_Å_xyz": "Zn 1.30 -0.89 -0.55; In -0.77 0.95 -1.27; In 1.20 1.27 1.17; O 0.90 -2.19 0.84; O -2.58 0.89 -0.10; Zn -0.97 -2.60 0.81; O 2.88 -0.10 0.34; O 0.57 0.24 2.97; O 0.54 0.95 -2.99; O -0.20 2.88 1.42; O 1.67 2.68 -0.68; O -1.77 -0.51 -2.65; O 1.70 -1.46 -2.38; Zn -2.21 2.48 1.04", "trapped_electrons'_Kohn–Sham_level_eV": {"r²SCAN": -0.27, "HSE06": -0.82, "DD-PBE0": -1.46, "HISS": -1.3, "HSE06, relaxed": -0.89}, "formation_energy_eV": {"r²SCAN": 3.34, "HSE06": 3.1, "DD-PBE0": 3.12, "HISS": 3.54, "HSE06, relaxed": 3.1}}], "level_(+2/0)_from_the_conduction_edge_eV": {"r²SCAN": 0.71, "HSE06": 0.56, "DD-PBE0": 0.26, "HISS": 0.27, "HSE06, relaxed": 0.54}, "stable_charge_at_the_conduction_edge,_before_any_hop": {"r²SCAN": "+2", "HSE06": "+2", "DD-PBE0": "+2", "HISS": "+2", "HSE06, relaxed": "+2"}, "those_methods_agree_on_it": true, "levels_with_every_charge_at_the_chosen_site_eV": {"(+2/0)": {"r²SCAN": 0.4, "HSE06": 0.27, "DD-PBE0": -0.03, "HISS": -0.02, "HSE06, relaxed": 0.22}, "(+2/+1)": {"r²SCAN": 0.78, "HSE06": 0.76, "DD-PBE0": 0.47, "HISS": 0.56, "HSE06, relaxed": 0.7}, "(+1/0)": {"r²SCAN": 0.03, "HSE06": -0.23, "DD-PBE0": -0.54, "HISS": -0.6, "HSE06, relaxed": -0.25}}, "correlation_energy_U_there,_the_second_electron's_level_less_the_first's_eV": {"r²SCAN": -0.74, "HSE06": -0.99, "DD-PBE0": -1.01, "HISS": -1.17, "HSE06, relaxed": -0.95}, "notes": ["At charge +1, in r²SCAN and HSE06, the highest filled level lies over the conduction edge or within 0.6 eV of it, so in a larger cell the band may take its electrons.", "At charge 0, in r²SCAN, the highest filled level lies over the conduction edge or within 0.3 eV of it, so in a larger cell the band may take its electrons."], "note_on_the_runs": "A run of rough relaxations has up to four, with the time of all and the steps of the longest.", "run_times": ["rough r²SCAN relaxations of a search, in our DFT code, 33 runs (155 to 156 atoms): 35 to 499 s each on 8 vCPUs (AMD EPYC).", "relaxations with a learned potential, and not DFT, 2 runs (155 atoms): 6 s each on one shared H100.", "r²SCAN relaxation and single point, in our DFT code, 6 runs (155 to 156 atoms): 125 to 339 s each on 8 vCPUs (AMD EPYC, Intel Xeon).", "single points in HSE06, DD-PBE0, HISS, with the search for lower states, in our DFT code, 4 runs (155 atoms): 782 to 4,277 s each on 16 vCPUs (AMD EPYC, Intel Xeon).", "HSE06 relaxation and single point, in our DFT code, 4 runs (155 atoms): 448 to 1,780 s each on 16 vCPUs (AMD EPYC, Intel Xeon).", "rough r²SCAN relaxations of a search, in our DFT code, 3 runs (155 atoms): 191 to 248 s each on 4 vCPUs (Intel Xeon).", "the molecule O₂ in each method, in our DFT code (2 atoms): 65 s on one H200.", "r²SCAN force constants by finite differences, in our DFT code (156 atoms): 137 s on 8 vCPUs (AMD EPYC).", "rough r²SCAN relaxations of a search, in our DFT code (156 atoms): 11 s on one H200.", "r²SCAN relaxation and single point, in our DFT code (156 atoms): 20 s on one H200.", "single points in HSE06, DD-PBE0, HISS, with the search for lower states, in our DFT code (156 atoms): 81 s on one H200.", "HSE06 relaxation and single point, in our DFT code (156 atoms): 23 s on one H200.", "single points in r²SCAN, HSE06, DD-PBE0, HISS, with the search for lower states, in our DFT code (156 atoms): 101 s on one H200.", "single points in HSE06, with the search for lower states, in our DFT code (156 atoms): 31 s on one H200."]}